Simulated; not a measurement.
{"formula": "CdZn2O3", "space_group": "Cc", "property": "electric field gradients and quadrupole couplings", "method": {"name": "r²SCAN", "program": "dft", "known_error": "In our tests on 74 crystals, 83 quadrupole couplings of various elements lay typically 10% from the measured ones, and within 25% four times in five, though small ones can be far off."}, "notes": ["The gradients are for atoms at rest. Vzz is the tensor's principal value of largest size. A coupling is the size of eQVzz/h, for the isotope's tabulated quadrupole moment Q (Stone, IAEA, INDC(NDS)-0833, 2021). A site's number counts its element's sites in the structure's order.", "The remaining notes are on the crystal's structure and ground state.", "The gap of an oxide of Zn, Cd, In or tetravalent Sn in r²SCAN is often half the real one."], "caution": "Some of these results are doubtful; see the notes after them.", "structure": {"cell": {"a": 5.762, "b": 10.077, "c": 5.715, "beta": 108.59}, "sites": [["Cd", "4a", 0, 0.0877, 0], ["Zn", "4a", 0.0005, 0.4177, 0.0065], ["Zn", "4a", 0.0016, 0.2558, 0.5078], ["O", "4a", 0.0988, 0.4189, 0.3712], ["O", "4a", 0.1405, 0.2671, 0.8738], ["O", "4a", 0.143, 0.0985, 0.4027]], "relaxed_in": "r²SCAN", "starting_structure": "a calculated one from the Alexandria database"}, "values": {"sites": {"Cd": {"Vzz_1e21_V_per_m2": 2.56, "asymmetry": 0.49}, "Zn1": {"Vzz_1e21_V_per_m2": -1.61, "asymmetry": 0.21, "Vzz_axis": "at 50° to its shortest bond (to O)", "isotope": "67Zn", "quadrupole_coupling_size_MHz": 4.74, "highest_NQR_line_MHz": 1.41}, "Zn2": {"Vzz_1e21_V_per_m2": 1.48, "asymmetry": 0.53, "Vzz_axis": "at 56° to its shortest bond (to O)", "isotope": "67Zn", "quadrupole_coupling_size_MHz": 4.35, "highest_NQR_line_MHz": 1.24}, "O1": {"Vzz_1e21_V_per_m2": 0.79, "asymmetry": 0.88, "isotope": "17O", "quadrupole_coupling_size_MHz": 0.487, "highest_NQR_line_MHz": 0.131}, "O2": {"Vzz_1e21_V_per_m2": -1.17, "asymmetry": 0.86, "isotope": "17O", "quadrupole_coupling_size_MHz": 0.727, "highest_NQR_line_MHz": 0.197}, "O3": {"Vzz_1e21_V_per_m2": -1.15, "asymmetry": 0.62, "isotope": "17O", "quadrupole_coupling_size_MHz": 0.711, "highest_NQR_line_MHz": 0.2}}}, "ground_state": {"method": "r²SCAN", "program": "dft", "energy_above_hull_meV_per_atom": 47, "magnetic_order": "none"}, "notes_on_the_results": {"notes": ["Where the asymmetry is near 1, Vzz's sign and axis say little."]}, "run_times": {"this_property": ["r²SCAN single point with electric field gradients (12 atoms, 294 k-points): 38 s on 4 vCPUs (Intel Xeon)."]}}